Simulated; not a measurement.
{"formula": "C2H6Br2SSe", "space_group": "P2_1/c", "property": "orbital make-up of the electronic states", "method": {"name": "r²SCAN+rVV10, with Löwdin's projections of the states", "program": "our DFT code", "known_error": "In our tests on 61 crystals, our DFT code and VASP agreed within 0.05 eV on a centre and 1 point on a share nine times in ten, but another choice of orbitals often changes a share by 10 to 60% of itself, and typically moves a centre by 0.1 eV, or by 0.3 for an early metal's d and 0.7 for a metal's p."}, "notes": ["Our DFT code projects the states on free atoms' orbitals, made orthogonal by Löwdin's method, and our own script averages over energy, so counts and shares are approximate.", "A shell's centre is the mean energy of the middle 80% of its filled states, over all its element's atoms, and its marks are the means around their 10% and 90% points. Its count includes its share of the bonds, so a formally empty shell has one too.", "Energies are from the valence-band top, and states are counted down to −12 eV, or −17 for C 2p, Se 4p, S 3p and Br 4p. A shell may have gaps between its marks, so its centre is a mean and needn't be a level. Weight in a distant band can pull a mark far out, and the centre too.", "The shares of the highest filled and the lowest empty state are means over any states that are degenerate with them. Those within 0.3 eV can differ, since a flatter band nearby can outweigh that state.", "The rest of the states lies in shells that aren't named, such as most elements' outer s, or in no orbital, as between the atoms.", "These states are calculated without spin–orbit coupling, which would split Br 4p and Se 4p.", "The remaining notes are on the crystal's structure and ground state.", "In a crystal of molecules, the gap in r²SCAN+rVV10 was typically 35 to 45% narrower than by G₀W₀ in our tests."], "values": {"filled_shells": {"C 2p": {"electrons_per_atom": 3.3, "centre_eV": null, "lower_mark_eV": null, "upper_mark_eV": -3.6}, "H 1s": {"electrons_per_atom": 0.6, "centre_eV": -5.54, "lower_mark_eV": -8.6, "upper_mark_eV": -3.6}, "Se 4p": {"electrons_per_atom": 3.8, "centre_eV": null, "lower_mark_eV": null, "upper_mark_eV": -0.1}, "S 3p": {"electrons_per_atom": 3.7, "centre_eV": null, "lower_mark_eV": null, "upper_mark_eV": -2.1}, "Br 4p": {"electrons_per_atom": 5.4, "centre_eV": -1.48, "lower_mark_eV": -3.7, "upper_mark_eV": -0.6}}, "shares_within_0.3_eV_of_the_valence_band_top_percent": {"Se 4p": 50, "Br 4p": 43, "C 2p": 2, "S 3p": 2, "H 1s": 1, "the rest": 2}, "shares_within_0.3_eV_of_the_conduction_band_bottom_percent": {"Se 4p": 47, "Br 4p": 30, "S 3p": 11, "H 1s": 1, "C 2p": 1, "the rest": 9}, "shares_of_the_highest_filled_state_percent": {"Se 4p": 53, "Br 4p": 41, "S 3p": 3, "C 2p": 2, "H 1s": 1, "the rest": 2}, "shares_of_the_lowest_empty_state_percent": {"Se 4p": 49, "Br 4p": 35, "H 1s": 2, "S 3p": 2, "C 2p": 1, "the rest": 10}}, "structure": {"cell": {"a": 6.515, "b": 6.935, "c": 16.026, "beta": 101.05}, "sites": [["C", "4e", 0.1328, 0.0681, 0.1635], ["C", "4e", 0.1811, 0.7051, 0.9276], ["H", "4e", 0.0587, 0.5988, 0.93], ["H", "4e", 0.1056, 0.5365, 0.6119], ["H", "4e", 0.1915, 0.6893, 0.4786], ["H", "4e", 0.197, 0.5001, 0.7239], ["H", "4e", 0.2359, 0.1841, 0.1508], ["H", "4e", 0.3302, 0.6338, 0.9286], ["Se", "4e", 0.3327, 0.0726, 0.826], ["S", "4e", 0.1088, 0.6796, 0.3263], ["Br", "4e", 0.2756, 0.1996, 0.9649], ["Br", "4e", 0.3789, 0.5616, 0.1716]], "relaxed_in": "r²SCAN+rVV10", "starting_structure": "a measured one from the Crystallography Open Database"}, "ground_state": {"method": "r²SCAN+rVV10", "program": "our DFT code", "energy_above_hull_meV_per_atom": 8, "magnetic_order": "none"}, "notes_on_the_results": {"notes": ["Part of C 2p lies far down, among the s bands, which pull its lower mark down to −7.2 eV, and can pull its centre too, which comes out at −5.53 eV, so neither is given as a value.", "Part of Se 4p lies far down, among the s bands, which pull its lower mark down to −7.0 eV, and can pull its centre too, which comes out at −2.70 eV, so neither is given as a value.", "Part of S 3p lies far down, among the s bands, which pull its lower mark down to −11.4 eV, and can pull its centre too, which comes out at −5.07 eV, so neither is given as a value."]}, "run_times": {"this_property": ["Our DFT code, r²SCAN+rVV10 single point with density of states (48 atoms, 48 k-points, 288-point k-mesh for the density of states): 89 s on 16 vCPUs (AMD EPYC)."]}}